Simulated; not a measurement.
{"about": "The threshold displacement energy is the least kinetic energy that one atom of a crystal has to be given for a defect to be left behind. It decides which ions and electrons damage the crystal in plasma etching, ion implantation and electron microscopy, and it depends strongly on the direction of the kick.", "case": "Mo, bonded to 6 S, in MoS2 (2H structure), kicked in one direction (about 3° off the line of one of its bonds, away from that neighbour, 42° from pointing at a bonded neighbour)", "series": ["Displacing Mo, bonded to 6 S, in MoS2 (2H structure), as the kick's direction (indexed in hexagonal axes) changes", "Displacing an atom A, bonded to 6 X, in crystals AX2 of the 2H structure, with the kick's direction fixed (about 3° off the line of one of its bonds, away from that neighbour, 42° from pointing at a bonded neighbour), as the crystal changes"], "method": "Born–Oppenheimer molecular dynamics in r²SCAN, in VASP (plane waves to 300 eV, the PAW files Mo_pv, S, the Γ point alone, no spin, and Gaussian smearing of 0.1 eV), in a cell of 150 atoms at the lattice constants of r²SCAN+rVV10. One atom of the relaxed crystal is given the kick, and our own velocity Verlet integrator moves the atoms on VASP's forces. Friction on the half of the atoms that lie farthest from the kick stands in for the rest of the crystal. A trajectory ends once every atom is back on a site of its own element, though not necessarily its first one, or once the damage has stopped changing. What is left is then relaxed, and counts as damage if an atom is still out of place and the cell lies over 0.5 eV above the perfect one. The kick is raised in strides of 20%, or more while no atom gets far, and the first stride that leaves damage is halved. Where an atom first went over 1.8 bonds and came back, at under two thirds of the threshold, the kicks 9.5% on either side are tried too. This is the bulk crystal, in which the next layer stops an atom that would leave a monolayer.", "limits": "The nuclei are classical and start at rest, with no thermal or zero-point motion, which would blur the threshold. The electrons stay in their lowest state without spin, so excited states and doping play no part. The cell as a whole is neutral, though a vacancy and an interstitial in it can take opposite charges. Damage counts as lasting if it's still there at the end, however small the barrier to its healing, so much of it may not survive at room temperature. A stronger kick doesn't always leave more damage, and a narrow window of damage can be missed between the kicks that were tried, or below them.", "tests_of_the_method": "The cell's size, the friction and the rules for ending a trajectory were tested without DFT, on 180 thresholds in eight classical models of Si, diamond, SiC, GaN, CdTe, quartz and MgO, against longer runs in cells of about 4,000 atoms with no friction, and with the damage relaxed in both. Of the thresholds for any damage, 60% were the same and 86% within 20%, but 8% differed by over a factor of 1.5, and those for a vacancy and an interstitial did about as well. In the same models a search in steps of 9.5% found a lower window of damage in a tenth of the cases, a median 30% lower. The PAW files' errors at short range are from two free atoms' energy in r²SCAN, in VASP at 400 eV, less that with all electrons, in PySCF. Of 24 relaxed vacancy–interstitial pairs that were drawn at random (in Al2O3, AlN, GaAs, Ge, MgO, Si3N4, SiC, SiGe, SiO2), and run for 0.5 ps at about 250 K, 24 lasted. ", "lab_check": "In crystals of this sort these thresholds haven't been checked against measurements. In oxides, the same method's least thresholds for O came out 60% and 72% under two measured ones.", "crystal_in_r²SCAN": {"name": "MoS2 (2H structure)", "axes_in_which_directions_are_indexed_Å": {"a": [3.173, 0.0, 0.0], "b": [-1.587, 2.748, 0.0], "c": [0.0, 0.0, 12.435]}, "volume_per_atom_Å³": 18.07, "masses_Da": {"Mo": 95.95, "S": 32.06}, "shortest_distance_between_the_supercell's_images_Å": 15.0, "the_struck_atom's_bonds_Å": {"S": [2.4, 2.4, 2.4, 2.4, 2.4, 2.4]}, "note": "The cell, and so its axes and volume, are r²SCAN+rVV10's.", "the_struck_atom's_Bader_charge": 1.22, "mean_Bader_charges": {"Mo": 1.22, "S": -0.61}}, "direction": {"name": "about 3° off the line of one of its bonds, away from that neighbour, 42° from pointing at a bonded neighbour", "unit_vector": [0.654, 0.338, 0.677], "atoms_near_its_line": [{"element": "S", "ahead_Å": 1.67, "aside_Å": 1.73}, {"element": "S", "ahead_Å": 1.78, "aside_Å": 1.61}, {"element": "Mo", "ahead_Å": 2.08, "aside_Å": 2.4}, {"element": "S", "ahead_Å": 3.75, "aside_Å": 1.34}]}, "threshold_displacement_energy_in_r²SCAN": {"for_any_lasting_damage": {"eV": 26.0, "between_eV": [24.8, 27.1]}, "for_a_vacancy_and_an_interstitial": {"eV": 26.0, "between_eV": [24.8, 27.1]}, "about": "Each is the middle of the two kicks that it lies between. The second needs an empty site: one that is left over when as many sites as possible are each given an atom of their own, within 0.8 of their shortest bond, or 0.65 for an atom of another element that has a nearer site. The second is usually sought up to three times the first, or 153 eV. The first also counts switched bonds and swapped atoms, if they cost over 0.5 eV. Either counts damage among any of the crystal's elements, and not only the struck one."}, "kicks_tried_in_r²SCAN": [{"kick_eV": 6.91, "outcome": "no damage: the crystal healed", "farthest_move_of_the_struck_atom_Å": 0.87, "most_kinetic_energy_of_another_atom_eV": 1.0, "fs": 48, "steps": 13, "drift_in_energy_as_percent_of_the_kick": 0.2}, {"kick_eV": 11.9, "outcome": "no damage: the crystal healed", "farthest_move_of_the_struck_atom_Å": 1.77, "most_kinetic_energy_of_another_atom_eV": 2.4, "fs": 278, "steps": 64, "drift_in_energy_as_percent_of_the_kick": 0.0}, {"kick_eV": 14.3, "outcome": "no damage: the crystal healed", "farthest_move_of_the_struck_atom_Å": 1.98, "most_kinetic_energy_of_another_atom_eV": 2.6, "fs": 275, "steps": 66, "drift_in_energy_as_percent_of_the_kick": -0.6}, {"kick_eV": 17.2, "outcome": "no damage: the crystal healed", "farthest_move_of_the_struck_atom_Å": 2.22, "most_kinetic_energy_of_another_atom_eV": 3.3, "fs": 278, "steps": 73, "drift_in_energy_as_percent_of_the_kick": -0.3}, {"kick_eV": 20.6, "outcome": "no damage: the crystal healed", "farthest_move_of_the_struck_atom_Å": 2.77, "most_kinetic_energy_of_another_atom_eV": 3.2, "fs": 407, "steps": 101, "drift_in_energy_as_percent_of_the_kick": -0.5}, {"kick_eV": 24.8, "outcome": "no damage: the crystal healed", "farthest_move_of_the_struck_atom_Å": 4.43, "most_kinetic_energy_of_another_atom_eV": 3.9, "fs": 820, "steps": 179, "drift_in_energy_as_percent_of_the_kick": -0.5}, {"kick_eV": 27.1, "outcome": "damage (empty sites: 1 Mo; atoms between sites or sharing one: 1 Mo)", "farthest_move_of_the_struck_atom_Å": 4.6, "most_kinetic_energy_of_another_atom_eV": 4.2, "stored_energy_eV": 8.77, "fs": 648, "steps": 146, "drift_in_energy_as_percent_of_the_kick": -0.8}, {"kick_eV": 29.7, "outcome": "damage (empty sites: 1 Mo; atoms between sites or sharing one: 1 Mo)", "farthest_move_of_the_struck_atom_Å": 4.68, "most_kinetic_energy_of_another_atom_eV": 4.5, "stored_energy_eV": 7.31, "fs": 889, "steps": 201, "drift_in_energy_as_percent_of_the_kick": -0.7}], "course_of_the_weakest_damaging_kick_in_r²SCAN": {"kick_eV": 27.1, "columns": ["fs", "the struck atom's distance from its site, Å", "its kinetic energy, eV", "the cell's potential energy, eV"], "rows": [[5.93, 0.43, 24.68, 2.37], [9.17, 0.65, 21.71, 5.06], [14.51, 0.98, 16.39, 8.53], [20.7, 1.31, 12.22, 8.87], [29.83, 1.73, 9.1, 9.83], [45.23, 2.32, 5.67, 16.05], [70.64, 3.03, 4.51, 19.22], [102.08, 3.89, 3.33, 16.14], [153.01, 4.59, 0.35, 20.2], [230.19, 3.98, 1.19, 17.99], [340.29, 2.7, 0.21, 16.52], [509.79, 3.32, 0.05, 14.66]], "highest_potential_energy": {"eV": 20.42, "as_percent_of_the_kick": 75, "fs": 157.4, "the_struck_atom's_distance_from_its_site_Å": 4.6}, "most_kinetic_energy_of_another_atom": {"element": "S", "eV": 4.18, "fs": 27.6}, "closest_approaches_Å": {"Mo–Mo": 2.46, "Mo–S": 1.92, "S–S": 2.24}, "error_of_the_PAW_files_for_two_free_atoms_that_close_as_percent_of_the_kick": {"Mo–S": -0.1}}, "what_it_leaves_in_r²SCAN": {"kick_eV": 27.1, "the_struck_atom_ends": "between sites, 3.0 Å from its start", "empty_sites": [{"element": "Mo", "from_the_struck_atom's_site_Å": 0.0}], "atoms_out_of_place": 1, "those_atoms": [{"atom": "the struck Mo (number 0)", "moved_Å": 3.03, "nearest_site": "S", "from_that_site_Å": 1.74, "from_the_nearest_empty_site_or_its_periodic_image_Å": 3.03, "neighbours_Å": [["S", 2.12], ["S", 2.27], ["S", 2.29], ["S", 2.65], ["Mo", 2.75], ["S", 2.95], ["S", 3.15], ["Mo", 3.2]]}], "atoms_that_took_a_like_atom's_site": 0, "stored_energy_eV": 8.77, "stored_as_percent_of_the_kick": 32}, "energies_by_method": {"about": "Single points in VASP, without spin, on the r²SCAN structures from the kick of 27.1 eV, each less the perfect cell's energy in the same method. They show how far the methods agree on the energies behind the threshold, and aren't thresholds themselves.", "potential_energy_of_its_highest_frame": {"r²SCAN": {"eV": 20.42}, "PBEsol": {"eV": 19.12, "percent_over_r²SCAN": -6.3}, "RPBE": {"eV": 19.45, "percent_over_r²SCAN": -4.7}, "HSE06": {"eV": 21.53, "percent_over_r²SCAN": 5.5}, "with_other_settings": {"r²SCAN on four k-points": {"eV": 20.4, "percent_over_r²SCAN": -0.1}}, "the_methods_agree_on_its_sign": true}, "energy_stored_in_the_relaxed_damage": {"r²SCAN": {"eV": 8.77}, "PBEsol": {"eV": 8.48, "percent_over_r²SCAN": -3.4}, "RPBE": {"eV": 8.58, "percent_over_r²SCAN": -2.2}, "HSE06": {"eV": 9.45, "percent_over_r²SCAN": 7.7}, "with_other_settings": {"r²SCAN on four k-points": {"eV": 8.81, "percent_over_r²SCAN": 0.4}}, "the_methods_agree_on_its_sign": true}, "spin": "In r²SCAN, a start from parallel moments on the atoms around the damage finds no lower state with spin."}, "projectiles_from_r²SCAN's_threshold_for_any_damage": {"about": "The least energy with which each could hand a free atom of this element 26.0 eV, in one head-on collision. These aren't a real ion's thresholds: it loses energy on its way in and pushes on several atoms at once, but in a compound can hand on more by way of another element's atom.", "ions_eV": {"H": 632.0, "He": 169.0, "B": 71.4, "F": 47.1, "Ar": 31.3, "As": 26.4, "Xe": 26.6}, "electron_keV": 682.0}, "structures": {"about": "Lengths are in Å, positions are Cartesian, and atoms are counted from 0.", "primitive_cell": {"symbols": ["Mo", "Mo", "S", "S", "S", "S"], "cell": [[3.1732, 0.0, 0.0], [-1.5866, 2.7481, 0.0], [0.0, 0.0, 12.4355]], "positions": [[0.0, 1.832, 3.1089], [1.5866, 0.916, 9.3266], [0.0, 1.832, 7.7709], [1.5866, 0.916, 4.6646], [1.5866, 0.916, 1.5531], [0.0, 1.832, 10.8823]]}, "struck_atom_of_the_primitive_cell": 0, "supercell_in_primitive_vectors": [[3, 2, -1], [2, 3, 1], [5, 0, 0]], "struck_atom_of_the_supercell": {"number": 0, "starts_at": [0.0, 1.832, 3.109]}, "supercell_after_the_kick_of_27.1_eV": {"symbols": ["Mo", "Mo", "S", "S", "S", "S", "Mo", "Mo", "S", "S", "S", "S", "Mo", "Mo", "S", "S", "S", "S", "Mo", "Mo", "S", "S", "S", "S", "Mo", "Mo", "S", "S", "S", "S", "Mo", "Mo", "S", "S", "S", "S", "Mo", "Mo", "S", "S", "S", "S", "Mo", "Mo", "S", "S", "S", "S", "Mo", "Mo", "S", "S", "S", "S", "Mo", "Mo", "S", "S", "S", "S", "Mo", "Mo", "S", "S", "S", "S", "Mo", "Mo", "S", "S", "S", "S", "Mo", "Mo", "S", "S", "S", "S", "Mo", "Mo", "S", "S", "S", "S", "Mo", "Mo", "S", "S", "S", "S", "Mo", "Mo", "S", "S", "S", "S", "Mo", "Mo", "S", "S", "S", "S", "Mo", "Mo", "S", "S", "S", "S", "Mo", "Mo", "S", "S", "S", "S", "Mo", "Mo", "S", "S", "S", "S", "Mo", "Mo", "S", "S", "S", "S", "Mo", "Mo", "S", "S", "S", "S", "Mo", "Mo", "S", "S", "S", "S", "Mo", "Mo", "S", "S", "S", "S", "Mo", "Mo", "S", "S", "S", "S"], "cell": [[6.3464, 5.4961, -12.4355], [1.5866, 8.2442, 12.4355], [15.8659, 0.0, 0.0]], "positions": [[1.41, 3.07, 5.49], [1.59, 0.91, 9.33], [0.02, 1.81, 7.77], [1.81, 0.91, 4.9], [1.57, 1.01, 1.79], [-0.01, 1.83, 10.88], [3.3, 1.86, 3.2], [4.77, 0.91, 9.33], [3.18, 1.83, 7.78], [4.88, 0.92, 4.7], [4.77, 0.94, 1.56], [3.18, 1.84, 10.88], [1.66, 4.52, 3.18], [3.18, 3.66, 9.32], [1.58, 4.51, 7.72], [3.51, 3.69, 4.8], [3.2, 3.67, 1.61], [1.58, 4.59, 10.84], [6.38, 1.85, 3.08], [7.94, 0.91, 9.34], [6.36, 1.83, 7.78], [7.96, 0.94, 4.63], [7.93, 0.92, 1.52], [6.35, 1.83, 10.89], [4.83, 4.65, 3.08], [6.35, 3.66, 9.33], [4.78, 4.58, 7.78], [6.43, 3.71, 4.61], [6.36, 3.7, 1.51], [4.76, 4.58, 10.88], [3.19, 7.35, 3.12], [4.76, 6.41, 9.32], [3.18, 7.33, 7.75], [4.82, 6.48, 4.64], [4.77, 6.47, 1.53], [3.15, 7.32, 10.86], [9.5, 1.85, 3.06], [11.1, 0.91, 9.34], [9.52, 1.83, 7.78], [11.06, 0.93, 4.62], [11.06, 0.91, 1.51], [9.52, 1.83, 10.89], [7.96, 4.62, 3.04], [9.52, 3.66, 9.34], [7.94, 4.58, 7.78], [9.51, 3.7, 4.6], [9.52, 3.69, 1.49], [7.93, 4.58, 10.89], [6.37, 7.39, 3.07], [7.93, 6.41, 9.33], [6.35, 7.33, 7.77], [7.95, 6.45, 4.61], [7.95, 6.47, 1.5], [6.34, 7.33, 10.88], [4.74, 10.09, 3.08], [6.34, 9.16, 9.33], [4.76, 10.08, 7.77], [6.36, 9.21, 4.63], [6.36, 9.23, 1.53], [4.75, 10.07, 10.88], [12.64, 1.83, 3.06], [14.27, 0.91, 9.32], [12.68, 1.82, 7.78], [14.16, 0.87, 4.64], [14.21, 0.93, 1.55], [12.69, 1.82, 10.89], [11.08, 4.62, 3.05], [12.69, 3.66, 9.33], [11.1, 4.58, 7.78], [12.56, 3.67, 4.63], [12.7, 3.68, 1.53], [11.1, 4.58, 10.89], [9.52, 7.39, 3.06], [11.1, 6.41, 9.33], [9.52, 7.33, 7.78], [11.09, 6.45, 4.62], [11.12, 6.47, 1.51], [9.52, 7.33, 10.88], [7.94, 10.15, 3.09], [9.52, 9.16, 9.33], [7.93, 10.08, 7.78], [9.51, 9.2, 4.64], [9.52, 9.24, 1.53], [7.93, 10.08, 10.88], [6.26, 12.89, 3.08], [7.93, 11.91, 9.33], [6.34, 12.81, 7.78], [7.9, 12.0, 4.63], [7.95, 12.03, 1.56], [6.34, 12.82, 10.88], [14.21, 4.61, 3.14], [15.85, 3.65, 9.32], [14.26, 4.58, 7.78], [15.28, 3.44, 4.88], [15.93, 3.6, 1.82], [14.28, 4.58, 10.88], [12.69, 7.36, 3.09], [14.28, 6.41, 9.32], [12.69, 7.32, 7.77], [14.24, 6.45, 4.67], [14.3, 6.42, 1.56], [12.7, 7.33, 10.88], [11.11, 10.11, 3.11], [12.69, 9.16, 9.33], [11.11, 10.07, 7.78], [12.69, 9.18, 4.66], [12.7, 9.2, 1.54], [11.11, 10.07, 10.88], [9.55, 12.9, 3.13], [11.11, 11.91, 9.33], [9.52, 12.81, 7.78], [11.13, 11.93, 4.66], [11.1, 11.96, 1.58], [9.52, 12.82, 10.89], [15.86, 7.33, 3.14], [17.45, 6.41, 9.27], [15.85, 7.33, 7.75], [17.47, 6.4, 4.68], [17.46, 6.4, 1.61], [15.88, 7.32, 10.86], [14.28, 10.09, 3.11], [15.87, 9.16, 9.32], [14.28, 10.08, 7.77], [15.87, 9.18, 4.67], [15.86, 9.14, 1.57], [14.29, 10.07, 10.88], [12.72, 12.86, 3.12], [14.28, 11.9, 9.33], [12.7, 12.82, 7.78], [14.3, 11.92, 4.66], [14.28, 11.92, 1.55], [12.7, 12.82, 10.88], [17.44, 10.08, 3.1], [19.04, 9.16, 9.31], [17.45, 10.08, 7.77], [19.04, 9.18, 4.66], [19.02, 9.16, 1.55], [17.45, 10.06, 10.88], [15.87, 12.83, 3.09], [17.45, 11.9, 9.33], [15.87, 12.82, 7.78], [17.44, 11.92, 4.65], [17.43, 11.9, 1.53], [15.87, 12.81, 10.89], [19.0, 12.82, 3.08], [20.62, 11.9, 9.33], [19.04, 12.82, 7.78], [20.58, 11.91, 4.63], [20.59, 11.91, 1.53], [19.03, 12.81, 10.89]]}}, "run_times": ["r²SCAN+rVV10 relaxation of the crystal's own cell in VASP (6 atoms): 153 s on 16 vCPUs (AMD EPYC).", "r²SCAN relaxation in VASP (150 atoms): 508 s on 32 vCPUs (AMD EPYC).", "a leg of a r²SCAN trajectory in VASP, 16 runs (150 atoms): 873 to 3,693 s each on 32 vCPUs (AMD EPYC, Intel Xeon).", "r²SCAN relaxation after a trajectory, in VASP, 2 runs (150 atoms): 552 to 555 s each on 32 vCPUs (AMD EPYC, Intel Xeon).", "single points in VASP (r²SCAN, PBEsol, RPBE), 3 runs (150 atoms): 297 to 505 s each on 32 vCPUs (AMD EPYC, Intel Xeon).", "single point in VASP (r²SCAN), 4 runs (150 atoms): 316 to 1,824 s each on 32 vCPUs (AMD EPYC).", "single points in VASP (r²SCAN, HSE06), 3 runs (150 atoms): 2,487 to 4,606 s each on 32 vCPUs (AMD EPYC, Intel Xeon).", "r²SCAN single point in VASP, with Bader's charges by critic2 (150 atoms): 210 s on 32 vCPUs (AMD EPYC)."]}